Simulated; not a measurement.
{"formula": "BaF2", "space_group": "Fm-3m", "property": "the elastic constants, and the bulk, shear and Young's moduli, in HSE06", "method": {"name": "small strains in HSE06, starting from the crystal as relaxed in HSE06", "program": "dft", "run_in": "HSE06", "as_run": ["The DFT code strained the relaxed crystal in HSE06. Its stresses are corrected for a coarse k-mesh by runs of r²SCAN."], "in_general": "The crystal is relaxed in HSE06, with D3 dispersion if its ground state is in HSE06+D3 or has layers, chains or molecules, and strained slightly along each independent direction, in its magnetic order. Each cell's atoms are relaxed on a coarse k-mesh, and r²SCAN's change of stress on a fine one corrects for that, except in magnetic, correlated or nearly gapless insulators. The moduli are Hill's means at 0 K. The DFT code relaxes the crystal and each strained cell's atoms, and gives the stresses. Our own scripts combine them and fit the constants."}, "notes": ["The DFT code strained the relaxed crystal in HSE06. Its stresses are corrected for a coarse k-mesh by runs of r²SCAN."], "values": {"bulk_modulus_in_HSE06_in_GPa": 58, "shear_modulus_in_HSE06_in_GPa": 26, "Young's_modulus_in_HSE06_in_GPa": 67}, "structure": {"cell": {"a": 6.208}, "sites": [["Ba", "4a", 0, 0, 0], ["F", "8c", 0.25, 0.25, 0.25]], "relaxed_in": "HSE06", "starting_structure": "a measured one from the Crystallography Open Database"}, "notes_on_the_results": {"notes": ["Elastic constants in GPa (atoms relaxed under strains of about 1%): C₁₁ = 92.4, C₁₂ = 40.1, C₄₄ = 25.3.", "A polycrystal, by Hill's mean: bulk modulus 57.5 GPa, shear modulus 25.7 GPa, Young's modulus 67.0 GPa, Poisson's ratio 0.31.", "Held at the hybrid's lattice and not its own, and with its atoms relaxed, r²SCAN gives a bulk modulus of 59.3 GPa and a shear modulus of 25.5 GPa."]}, "run_times": {"this_calculation": ["r²SCAN relaxation in a fixed cell for the elastic constants, 3 runs (3 atoms, 7×7×7 k-mesh): from 6 s (1 step) to 21 s (3 steps) on 4 vCPUs (Intel Xeon), summing to 47 s.", "HSE06 relaxation in a fixed cell for the elastic constants, 2 runs (3 atoms, 4×4×4 k-mesh, 3 steps): 48 to 51 s each on 16 vCPUs (AMD EPYC).", "r²SCAN single point for the elastic constants, 4 runs (3 atoms): from 1 s (4×4×4 k-mesh) to 2 s (7×7×7 k-mesh) on 4 vCPUs, summing to 6 s.", "Together these used 30 vCPU-minutes."]}}